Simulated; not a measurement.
{"formula": "Ba2ZnAsP", "space_group": "Pmmn", "property": "dielectric response", "method": {"name": "r²SCAN perturbation theory for the field, and r²SCAN+rVV10 finite displacements for the vibrations, at 0 K", "program": "dft", "known_error": "In our tests against measurements, in r²SCAN, electronic permittivities of main-group and closed-shell compounds were typically 4% too high (65 crystals), and static ones from 20 to 40 were 16% off (20, mostly measured at room temperature)."}, "notes": ["The indices and the reflectance, at normal incidence, hold well below the gap and above the vibrations, and the polarisability is by Clausius and Mossotti's relation. A single permittivity is a mean over directions, and the single index and the reflectance follow from the mean electronic permittivity. The principal indices are listed lowest first, and the birefringence is their spread.", "Tensors have x along a and y in the plane of a and b, and a Born tensor is that of the atom at its site's listed position, with a row for each direction of the field.", "The listed frequencies are harmonic, at Γ and transverse, with each degenerate set given once. Stability away from Γ wasn't calculated."], "caution": "Some of these results are doubtful; see the notes after them.", "values": {"static_permittivity": 20.4, "electronic_permittivity": 9.43, "ionic_permittivity": 11.0, "refractive_index": 3.07, "principal_refractive_indices": [2.87, 2.945, 3.374], "birefringence": 0.504, "reflectance_below_the_gap": 0.259, "electronic_polarisability_Å3_per_formula_unit": 26.0, "static_permittivity_tensor": [[23.6, 0, 0], [0, 20.6, 0], [0, 0, 17.0]], "electronic_permittivity_tensor": [[11.4, 0, 0], [0, 8.24, 0], [0, 0, 8.68]], "born_charges_e": [{"site": "Ba", "mean": 2.69, "tensor": [[2.62, 0, 0], [0, 2.95, 0.05], [0, -0.2, 2.52]]}, {"site": "Zn", "mean": 1.45, "tensor": [[2.54, 0, 0], [0, 0.14, 0], [0, 0, 1.67]]}, {"site": "As", "mean": -3.33, "tensor": [[-3.07, 0, 0], [0, -3.12, 0], [0, 0, -3.81]]}, {"site": "P", "mean": -3.5, "tensor": [[-4.7, 0, 0], [0, -2.91, 0], [0, 0, -2.9]]}], "infrared_active_frequencies_cm-1": [64, 106, 108, 110, 111, 126, 130, 136, 217, 227, 247], "permittivity_that_each_adds": [0.01, 0.75, 1.6, 2.61, 2.06, 0.0, 0.4, 1.11, 0.17, 1.72, 0.55], "other_optical_frequencies_cm-1": [52, 58, 65, 69, 70, 86, 96, 99, 110, 117, 117, 134, 180, 217, 235, 243], "highest_polar_longitudinal_frequency_cm-1": 279}, "structure": {"origin_choice": 2, "cell": {"a": 4.303, "b": 8.47, "c": 8.092}, "sites": [["Ba", "4e", 0.25, 0.0188, 0.2283], ["Zn", "2a", 0.25, 0.25, 0.5916], ["As", "2a", 0.25, 0.25, 0.8921], ["P", "2b", 0.25, 0.75, 0.5544]], "relaxed_in": "r²SCAN+rVV10", "starting_structure": "a calculated one from the Alexandria database"}, "ground_state": {"method": "r²SCAN+rVV10", "program": "dft", "energy_above_hull_meV_per_atom": 33, "magnetic_order": "none"}, "notes_on_the_results": {"notes": ["The least direct gap is only 0.37 eV in r²SCAN+rVV10, whose gaps are usually too narrow, so the electronic permittivity and the figures that grow with it may be too large. In our tests r²SCAN's ε∞ was 7% above measurement in GaAs, but 29% in Cu₂O, whose band edge has d states.", "Of the 11.0 that the ions add to the mean permittivity, 2.61 comes from the vibration at 110 cm⁻¹ (kinetic energy 50% P, 26% Zn and 24% Ba), 2.06 from that at 111 cm⁻¹ (39% Ba, 27% As and 24% Zn) and 1.72 from that at 227 cm⁻¹ (80% P and 19% Zn). The lowest vibration that adds 0.1 or more is at 106 cm⁻¹ (56% Zn, 30% Ba and 11% P), and adds 0.75. The polar vibrations' mean frequency, weighted by what each adds and taken over inverse squares, is 124 cm⁻¹.", "The lowest optical vibration's kinetic energy is 71% Ba and 20% As, and the highest one's 72% P and 27% Zn.", "With so narrow a gap the electronic permittivity can be far off.", "The structure's symmetry forbids piezoelectricity.", "The remaining notes are on the crystal's structure and ground state.", "In r²SCAN+rVV10, a gap as narrow as this crystal's is often half the real one, or less."]}, "run_times": {"this_property": ["r²SCAN+rVV10 finite-difference Γ-point phonons with their ground state (10 atoms, 144 k-points): 97 s on 16 vCPUs (AMD EPYC).", "r²SCAN DFPT permittivity and Born charges with their ground state (10 atoms, 144 k-points, further k-points of its own for the field's response): 47 s on 16 vCPUs (AMD EPYC).", "Together these used 38 vCPU-minutes."]}}